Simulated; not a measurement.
{"formula": "AlS", "space_group": "C2/m", "property": "Bader charges", "method": {"name": "r²SCAN+rVV10, with Bader's analysis of the density", "program": "our DFT code", "known_error": "In our tests on over 100 crystals, our DFT code's and VASP's mean charges of an element differed by 0.01 e in the median, and by about 0.3 e at most, in perchlorates, where our DFT code's match a calculation with all the electrons."}, "notes": ["A Bader charge is not an oxidation state: in a salt it's usually smaller, and in an alloy it also counts how the atoms share the space.", "Our own script averages the atoms' charges, and gives any maximum of the density on a bond between two like atoms of a non-metal or metalloid to those atoms.", "The remaining notes are on the crystal's structure and ground state.", "The gap in r²SCAN+rVV10 is typically 20 to 30% too narrow, by our tests."], "caution": "Some of these results are doubtful; see the notes after them.", "values": {"mean_charges_e": {"Al": null, "S": -1.6}, "mean_basin_volumes_Å3": {"Al": 7.7, "S": 33.4}, "electrons_outside_the_atoms_per_formula_unit": null}, "structure": {"cell": {"a": 16.025, "b": 3.6, "c": 9.555, "beta": 106.66}, "sites": [["Al", "4i", 0.0748, 0, 0.0961], ["Al", "4i", 0.2365, 0, 0.7065], ["Al", "4i", 0.3471, 0, 0.5618], ["S", "4i", 0.064, 0, 0.3333], ["S", "4i", 0.3555, 0, 0.3229], ["S", "4i", 0.3383, 0, 0.9316]], "relaxed_in": "r²SCAN+rVV10", "starting_structure": "a calculated one from the Alexandria database"}, "ground_state": {"method": "r²SCAN+rVV10", "program": "our DFT code", "energy_above_hull_meV_per_atom": 81, "magnetic_order": "none"}, "notes_on_the_results": {"notes": ["The density has maxima away from the nuclei, whose 0.39 electrons per formula unit belong to no atom.", "Some are so faint that a small change of the density could remove them. Al has +1.98 e with them and about +1.60 without, so its charge is not settled.", "The basins leave out 6% of the cell, where the density is under 0.001 electrons per bohr³ or belongs to no atom.", "The remaining notes are on the crystal's structure and ground state.", "Another structure of this formula, one built by analogy with a form of GaS, in space group P6_3/mmc, lies 41 meV per atom below the crystal."]}, "run_times": {"this_property": ["Our DFT code, r²SCAN+rVV10 single point with Bader charges (12 atoms, 180 k-points): 24 s on 16 vCPUs (Intel Xeon)."]}}